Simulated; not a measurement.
{"formula": "Hg2SO4", "space_group": "P2/c", "property": "large polarons", "method": {"name": "r²SCAN+rVV10, by Fröhlich's model and Feynman's solution of it, from the band masses, the Born charges and the vibrations at Γ, with the response to a field in r²SCAN", "program": "dft", "known_error": "In our tests on six simple semiconductors and halides, the electrons' coupling lay within 20% of the value that follows from measurements in five (listed by Devreese, arXiv:cond-mat/0004497) and was half of it in CuCl (whose measured phonon we took from memory), and holes, edges of d or f bands and compounds of Pb, Bi or Po weren't tested."}, "notes": ["Spin–orbit coupling is left out. Where an edge is made of the levels of Hg, other than s levels, it can change that carrier's mass severalfold, and the other values change with the mass.", "Masses are in electron masses, at the polar phonons' energy from each band edge, and α is the Fröhlich coupling. The model leaves out short-range forces, which can trap a carrier whatever its α.", "Here k is in the reciprocal vectors of the cell that is given.", "The remaining notes are on the crystal's structure and ground state.", "The gap in r²SCAN+rVV10 is typically 20 to 30% too narrow, by our tests."], "caution": "Some of these results are doubtful; see the notes after them.", "structure": {"cell": {"a": 6.309, "b": 4.366, "c": 8.332, "beta": 92.38}, "sites": [["Hg", "4g", 0.3089, 0.061, 0.0267], ["S", "2e", 0, 0.4402, 0.25], ["O", "4g", 0.0025, 0.2343, 0.1043], ["O", "4g", 0.1961, 0.3811, 0.7595]], "relaxed_in": "r²SCAN+rVV10", "starting_structure": "a measured one from the Crystallography Open Database"}, "values": {"electron_frohlich_coupling": 2.69, "electron_polaron_binding_meV": 86, "electron_polaron_mass_m_e": 0.68, "hole_frohlich_coupling": 3.14, "hole_polaron_binding_meV": 101, "hole_polaron_mass_m_e": 1.0, "mean_longitudinal_polar_phonon_meV": 31}, "ground_state": {"method": "r²SCAN+rVV10", "program": "dft", "energy_above_hull_meV_per_atom": 0, "magnetic_order": "none"}, "notes_on_the_results": {"notes": ["ε∞ is 3.86 and ε₀ is 11.3, and 1/ε∞ − 1/ε₀, as a mean over directions, is 0.174. The longitudinal polar modes that screen most lie between 14 and 137 meV. One mean stands for them only roughly.", "Electrons, at the zone-boundary point k = (0.5, 0, 0): the conductivity mass is 0.38, and α uses ⟨√m⟩² = 0.41. Summed over the polar modes, α is 2.69, and with a mean phonon of 31 meV the length √(ħ/2mω) is 17.3 Å. The polaron is bound by 85.7 meV, and its mass is 0.68.", "Holes, at the zone-boundary point k = (0.5, 0.5, 0): the conductivity mass is 0.51, and α uses ⟨√m⟩² = 0.56. Summed over the polar modes, α is 3.14, and with a mean phonon of 31 meV the length √(ħ/2mω) is 14.9 Å. The polaron is bound by 101 meV, and its mass is 1.0. By direction and band, the masses run from about 0.29 to 1.1 or more, so one mass stands for them only roughly."]}, "run_times": {"this_property": ["r²SCAN+rVV10 finite-difference Γ-point phonons with their ground state (14 atoms, 48 k-points): 67 s on 16 vCPUs (AMD EPYC).", "r²SCAN DFPT permittivity and Born charges with their ground state (14 atoms, 48 k-points, further k-points of its own for the field's response): 35 s on 16 vCPUs (AMD EPYC).", "r²SCAN+rVV10 single point with band energies, 2 runs (14 atoms, 48 k-points, bands at 105 k-points): 8 to 12 s each on 16 vCPUs (AMD EPYC).", "Together these used 33 vCPU-minutes."]}}